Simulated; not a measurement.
{"formula": "BaSr4Fe5O15", "space_group": "P4/mmm", "property": "phonon spectrum", "method": {"name": "harmonic phonons by finite displacements in r²SCAN+U", "program": "The DFT code for the forces and phonopy 4.13 for the interpolation, with our own scripts for the force constants and sums", "known_error": "In our tests on crystals that r²SCAN makes magnetic metals, the highest optical frequency at Γ, without any longitudinal shift, was typically 4% from the measured one and at worst 19% (12 crystals), but it gave a stable ferromagnet (hcp Co) a large imaginary mode in two programs."}, "notes": ["The force constants are from frozen waves at 6 distinct wavevectors, on a superlattice that is at least 7 Å across. The softest waves were calculated again with more k-points.", "The electrons are smeared by 0.15 eV, which weakens any anomaly that comes from the Fermi surface.", "On a superlattice under 10 Å across the displacements may be off by 5% or more, since it has few of the long waves on which they rest.", "The sums over the modes are given whether or not the crystal survives to each temperature, and leave out anharmonicity, thermal expansion, the electrons' part and the spins' part.", "The k-points can move a metal's low modes far: in our tests a denser mesh raised one by half in one metal, and made a large imaginary one real in another.", "An instability that the Fermi surface causes between the calculated wavevectors could be missed, as could a weak one to a uniform strain.", "The Debye temperature is that of a Debye spectrum with the same mean frequency, and can lie far from the usual one, which rests on the sound waves.", "The dispersion's lines are in the reciprocal axes of the conventional cell, and run from Γ up to the wave that doubles the primitive cell. A point with * is interpolated, which is least sure for the lowest branches, and can make a real mode imaginary. On a superlattice under 10 Å across, a low mode with * can be off by half or more, as one was in our test of HfVGe.", "The remaining notes are on the crystal's structure and ground state.", "r²SCAN+U can choose the wrong magnetic order, or give one to a crystal that really has none."], "caution": "Some of these results are doubtful; see the notes after them.", "values": {"has_imaginary_modes": false, "highest_frequency_cm-1": 539, "optical_frequencies_at_gamma_cm-1": [68, 68, 72, 72, 100, 106, 111, 111, 111, 111, 142, 158, 162, 162, 163, 163, 165, 165, 167, 171, 171, 176, 176, 192, 201, 202, 248, 248, 252, 252, 252, 252, 260, 260, 266, 266, 267, 267, 271, 271, 274, 280, 280, 284, 285, 285, 289, 292, 292, 296, 298, 308, 328, 328, 342, 348, 366, 428, 435, 472, 497, 497, 501, 501, 510, 510, 510, 516, 516, 523, 523, 536], "frequencies_at_zone_boundary_cm-1": {"Z": [36, 36, 38, 38, 57, 57, 94, 94, 97, 97, 116, 116, 133, 141, 162, 162, 163, 163, 163, 165, 165, 171, 171, 171, 176, 176, 180, 225, 231, 240, 249, 249, 253, 253, 261, 261, 266, 266, 267, 267, 270, 273, 273, 276, 279, 279, 282, 289, 289, 291, 291, 295, 297, 300, 310, 329, 329, 349, 398, 402, 443, 449, 483, 496, 496, 503, 503, 508, 508, 517, 517, 518, 523, 523, 539], "A": [92, 94, 94, 105, 116, 118, 120, 128, 130, 130, 131, 131, 135, 139, 139, 140, 141, 141, 146, 146, 148, 149, 149, 160, 172, 188, 188, 209, 219, 222, 230, 238, 247, 247, 258, 259, 261, 271, 273, 273, 289, 315, 320, 326, 326, 329, 329, 329, 351, 351, 352, 352, 354, 354, 359, 380, 384, 384, 387, 387, 392, 392, 395, 395, 397, 399, 399, 410, 412, 419, 428, 435, 468, 494, 507], "M": [92, 94, 97, 97, 105, 116, 116, 125, 128, 128, 129, 134, 134, 136, 136, 140, 140, 144, 144, 144, 144, 144, 147, 160, 172, 202, 202, 205, 212, 214, 230, 231, 231, 238, 254, 256, 259, 259, 265, 286, 286, 291, 311, 311, 315, 332, 343, 343, 344, 344, 352, 353, 353, 353, 353, 384, 384, 387, 388, 388, 390, 391, 391, 395, 395, 399, 399, 399, 403, 421, 422, 436, 447, 501, 505], "X": [112, 114, 115, 116, 116, 119, 119, 121, 122, 128, 130, 132, 134, 137, 138, 151, 159, 161, 167, 179, 184, 184, 196, 197, 209, 219, 224, 240, 257, 259, 261, 269, 270, 274, 275, 277, 279, 280, 284, 288, 292, 294, 294, 295, 297, 299, 302, 311, 312, 320, 326, 342, 343, 345, 350, 351, 356, 361, 371, 380, 382, 387, 434, 436, 438, 438, 453, 458, 466, 473, 485, 493, 501, 502, 520], "R": [113, 114, 115, 116, 116, 119, 119, 120, 122, 128, 130, 132, 133, 135, 140, 146, 166, 168, 170, 174, 190, 191, 191, 198, 200, 202, 240, 245, 250, 261, 268, 270, 271, 272, 274, 275, 279, 280, 281, 282, 288, 288, 293, 294, 295, 297, 302, 312, 318, 320, 327, 331, 335, 345, 348, 350, 361, 369, 371, 384, 388, 406, 433, 436, 438, 439, 439, 453, 464, 476, 482, 492, 495, 502, 521]}, "dispersion_cm-1": {"(ζ, 0, 0)": {"ζ = 0": [0, 0, 0, 68, 68, 72, 72, 100, 106, 111, 111, 111, 111, 142, 158, 162, 162, 163, 163, 165, 165, 167, 171, 171, 176, 176, 192, 201, 202, 248, 248, 252, 252, 252, 252, 260, 260, 266, 266, 267, 267, 271, 271, 274, 280, 280, 284, 285, 285, 289, 292, 292, 296, 298, 308, 328, 328, 342, 348, 366, 428, 435, 472, 497, 497, 501, 501, 510, 510, 510, 516, 516, 523, 523, 536], "ζ = 1/4*": [83, 84, 85, 87, 99, 100, 110, 114, 114, 115, 118, 127, 134, 134, 137, 164, 165, 172, 178, 181, 185, 185, 185, 186, 197, 204, 206, 209, 217, 227, 229, 254, 254, 260, 260, 261, 267, 269, 279, 279, 283, 287, 289, 295, 295, 295, 302, 313, 317, 320, 320, 325, 329, 338, 342, 350, 356, 361, 365, 379, 418, 422, 437, 438, 442, 442, 468, 478, 483, 488, 499, 506, 512, 514, 530], "ζ = 1/2": [112, 114, 115, 116, 116, 119, 119, 121, 122, 128, 130, 132, 134, 137, 138, 151, 159, 161, 167, 179, 184, 184, 196, 197, 209, 219, 224, 240, 257, 259, 261, 269, 270, 274, 275, 277, 279, 280, 284, 288, 292, 294, 294, 295, 297, 299, 302, 311, 312, 320, 326, 342, 343, 345, 350, 351, 356, 361, 371, 380, 382, 387, 434, 436, 438, 438, 453, 458, 466, 473, 485, 493, 501, 502, 520]}, "(ζ, ζ, 0)": {"ζ = 0": [0, 0, 0, 68, 68, 72, 72, 100, 106, 111, 111, 111, 111, 142, 158, 162, 162, 163, 163, 165, 165, 167, 171, 171, 176, 176, 192, 201, 202, 248, 248, 252, 252, 252, 252, 260, 260, 266, 266, 267, 267, 271, 271, 274, 280, 280, 284, 285, 285, 289, 292, 292, 296, 298, 308, 328, 328, 342, 348, 366, 428, 435, 472, 497, 497, 501, 501, 510, 510, 510, 516, 516, 523, 523, 536], "ζ = 1/4*": [88, 101, 102, 104, 105, 113, 118, 118, 121, 125, 126, 128, 129, 132, 135, 156, 170, 172, 180, 181, 183, 184, 186, 194, 202, 203, 214, 214, 223, 227, 232, 245, 248, 271, 271, 274, 283, 293, 295, 297, 299, 299, 299, 300, 313, 324, 326, 329, 334, 342, 343, 345, 351, 357, 359, 361, 364, 365, 371, 372, 396, 401, 409, 413, 422, 424, 426, 429, 439, 446, 449, 462, 480, 516, 525], "ζ = 1/2": [92, 94, 97, 97, 105, 116, 116, 125, 128, 128, 129, 134, 134, 136, 136, 140, 140, 144, 144, 144, 144, 144, 147, 160, 172, 202, 202, 205, 212, 214, 230, 231, 231, 238, 254, 256, 259, 259, 265, 286, 286, 291, 311, 311, 315, 332, 343, 343, 344, 344, 352, 353, 353, 353, 353, 384, 384, 387, 388, 388, 390, 391, 391, 395, 395, 399, 399, 399, 403, 421, 422, 436, 447, 501, 505]}, "(0, 0, ζ)": {"ζ = 0": [0, 0, 0, 68, 68, 72, 72, 100, 106, 111, 111, 111, 111, 142, 158, 162, 162, 163, 163, 165, 165, 167, 171, 171, 176, 176, 192, 201, 202, 248, 248, 252, 252, 252, 252, 260, 260, 266, 266, 267, 267, 271, 271, 274, 280, 280, 284, 285, 285, 289, 292, 292, 296, 298, 308, 328, 328, 342, 348, 366, 428, 435, 472, 497, 497, 501, 501, 510, 510, 510, 516, 516, 523, 523, 536], "ζ = 1/4*": [19, 19, 31, 54, 54, 80, 84, 84, 104, 104, 115, 115, 123, 144, 160, 161, 161, 163, 163, 165, 165, 169, 171, 171, 176, 176, 183, 215, 221, 240, 249, 249, 253, 253, 260, 260, 266, 266, 267, 267, 267, 272, 272, 275, 279, 279, 283, 287, 287, 292, 292, 292, 298, 301, 309, 328, 328, 335, 373, 398, 427, 440, 479, 497, 497, 502, 502, 509, 509, 515, 517, 517, 523, 523, 538], "ζ = 1/2": [36, 36, 38, 38, 57, 57, 94, 94, 97, 97, 116, 116, 133, 141, 162, 162, 163, 163, 163, 165, 165, 171, 171, 171, 176, 176, 180, 225, 231, 240, 249, 249, 253, 253, 261, 261, 266, 266, 267, 267, 270, 273, 273, 276, 279, 279, 282, 289, 289, 291, 291, 295, 297, 300, 310, 329, 329, 349, 398, 402, 443, 449, 483, 496, 496, 503, 503, 508, 508, 517, 517, 518, 523, 523, 539]}}, "density_of_states": {"bin_width_cm-1": 40, "percent_of_modes": [0, 1, 9, 12, 10, 8, 10, 13, 11, 8, 7, 4, 5, 1]}, "mean_frequency_cm-1": 276, "mean_frequency_by_element_cm-1": {"Ba": 130, "Sr": 133, "Fe": 273, "O": 325}, "debye_temperature_of_the_mean_frequency_K": 529, "widest_gap_cm-1": 0, "zero_point_energy_meV_per_atom": 51.3, "vibrational_free_energy_meV_per_atom": {"50 K": 51, "100 K": 50, "200 K": 39, "298 K": 20, "600 K": -78, "1000 K": -265}, "vibrational_entropy_J_per_K_mol_atoms": {"50 K": 1.1, "100 K": 5.2, "200 K": 14.7, "298 K": 22.6, "600 K": 38.5, "1000 K": 50.9}, "isochoric_heat_capacity_J_per_K_mol_atoms": {"50 K": 3.0, "100 K": 9.5, "200 K": 17.9, "298 K": 21.2, "600 K": 23.9, "1000 K": 24.6}, "isochoric_specific_heat_at_298_K_J_per_g_K": 0.526, "mean_on_site_force_constant_N_per_m": {"Ba": 153, "Sr": 100, "Fe": 269, "O": 110}, "rms_displacement_along_one_axis_at_298_K_Å": {"Ba": 0.064, "Sr": 0.076, "Fe": 0.057, "O": 0.089}, "rms_displacement_along_one_axis_at_0_K_Å": {"Ba": 0.032, "Sr": 0.039, "Fe": 0.036, "O": 0.061}, "rms_displacement_by_axis_at_298_K_Å": {"Ba": {"c": 0.066, "perpendicular to c": 0.063}, "Sr": {"c": 0.075, "perpendicular to c": 0.077}, "Fe": {"c": 0.057, "perpendicular to c": 0.057}, "O": {"c": 0.089, "perpendicular to c": 0.088}}}, "structure": {"cell": {"a": 3.871, "c": 19.375}, "sites": [["Ba", "1a", 0, 0, 0], ["Sr", "2g", 0, 0, 0.203], ["Sr", "2g", 0, 0, 0.401], ["Fe", "1d", 0.5, 0.5, 0.5], ["Fe", "2h", 0.5, 0.5, 0.1034], ["Fe", "2h", 0.5, 0.5, 0.302], ["O", "1c", 0.5, 0.5, 0], ["O", "2e", 0, 0.5, 0.5], ["O", "2h", 0.5, 0.5, 0.2038], ["O", "2h", 0.5, 0.5, 0.4011], ["O", "4i", 0, 0.5, 0.1057], ["O", "4i", 0, 0.5, 0.3025]], "relaxed_in": "r²SCAN+U (U = 2.5 eV on Fe)", "starting_structure": "a calculated one from the Materials Project"}, "ground_state": {"method": "r²SCAN+U", "program": "dft", "energy_above_hull_meV_per_atom": 11, "magnetic_order": "ferromagnetic"}, "notes_on_the_results": {"notes": ["The zone's boundary is listed only where a wave doubles the cell. The softest mode there has 28% of its kinetic energy on Ba, 26% on Sr, 26% on Fe and 21% on O, and moves the atoms mostly perpendicular to c.", "The spectrum has no gap wider than 6 cm⁻¹.", "It's calculated as a metal, without LO–TO splitting, so if the real crystal has a gap, the top of each band of modes may be too low.", "The forces are those of its calculated ferromagnetic order at 0 K.", "The remaining notes are on the crystal's structure and ground state.", "The Fe ions lie on a symmetry axis and, by a rough count from the net moment, may have their d level partly filled, and no run started from a Jahn–Teller distortion that alternates from ion to ion. So r²SCAN+U could have missed a gap that needs such a distortion, or an order of the orbitals or charges.", "The crystal comes out as a metal with its U, which suits insulators: a U favours moments, and an order of charges or orbitals that would open a gap can be missed."]}, "run_times": {"this_property": ["r²SCAN+U single point, 88 runs (spin-polarised): from 56 s (25 atoms, 200 k-points) to 12 min (50 atoms, 200 k-points) on 16 vCPUs, summing to 6.1 h.", "phonopy, phonon spectrum and thermal properties from given force constants (25 atoms): 2 s on 4 vCPUs (Intel Xeon).", "phonopy, phonon density of states from given force constants (25 atoms): 1 s on 4 vCPUs (Intel Xeon).", "phonopy, phonon dispersion from given force constants (25 atoms): 2 s on 4 vCPUs (Intel Xeon).", "Together these used 98 vCPU-hours."]}}